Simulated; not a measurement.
{"formula": "MgHf2Mo", "space_group": "P4/mmm", "property": "plasma frequency and Fermi velocity", "method": {"name": "r²SCAN", "program": "The DFT code and BoltzTraP2 26.3.1", "known_error": "In our tests on 28 metals, its plasma frequencies missed the measured ones by 13% in the median and were mostly too high, most of all in the magnets Fe and FeSn, at 1.7 and 2.6 times the measured."}, "notes": ["BoltzTraP2 interpolated the bands from 243 irreducible k-points. The sums over the Fermi surface are at 300 K, without spin–orbit coupling. The plasma frequency is Drude's, unscreened. All electrons are taken to have one mean free path λ, which isn't calculated. Correlations that make electrons heavier are left out."], "values": {"plasma_frequency_eV": 3.75, "rms_fermi_velocity_1e5_m_per_s": 3.91, "resistivity_times_mean_free_path_1e-16_ohm_m2": 14.3, "lowest_plasma_frequency_eV": 3.27, "highest_plasma_frequency_eV": 3.96, "resistivity_times_mean_free_path_along_best_axis_1e-16_ohm_m2": 12.5, "resistivity_times_mean_free_path_along_worst_axis_1e-16_ohm_m2": 20.0}, "structure": {"cell": {"a": 3.395, "c": 7.028}, "sites": [["Mg", "1a", 0, 0, 0], ["Hf", "2h", 0.5, 0.5, 0.2844], ["Mo", "1b", 0, 0, 0.5]], "relaxed_in": "r²SCAN", "starting_structure": "a calculated one from the Alexandria database"}, "ground_state": {"method": "r²SCAN", "program": "dft", "energy_above_hull_meV_per_atom": 51, "magnetic_order": "none"}, "notes_on_the_results": {"notes": ["The plasma frequency is 3.96 eV in the ab plane and 3.27 along c, with a root mean square of 3.75. On their own k-mesh, these sums have 0.71 states per eV and atom at the Fermi level.", "The resistivity times λ is 12.5 × 10⁻¹⁶ Ω m² in the ab plane and 20.0 along c, with a harmonic mean of 14.3."]}, "run_times": {"this_property": ["r²SCAN single point with band energies, 3 runs (4 atoms, 512 k-points): from 7 s (bands at 105 k-points) to 13 s (bands at 320 k-points) on 4 vCPUs (AMD EPYC), summing to 31 s.", "BoltzTraP2, band interpolation and Boltzmann transport, 2 runs (4 atoms): 5 s (4 bands, 105 irreducible k-points) and 5 s (5 bands, 243 irreducible k-points) on 4 vCPUs (AMD EPYC).", "Together these used 2.7 vCPU-minutes."]}}